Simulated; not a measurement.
{"series": "Single impacts of H on a free sheet of graphene, along the normal, aimed at point 1 of an evenly scattered sequence", "what_changes": "the impact's energy", "about": "These values are gathered from the members' own records, and the series may have further members that aren't given here. A pair of members is compared in the methods that have both. The methods disagree on it if two put it in opposite orders, each by more than any stated margin, and it's otherwise too close to tell if one is within that margin. Signs are counted likewise. A percentage is null where the mean size is within the margin. Agreement between methods doesn't show that they're right.", "quantities": [{"quantity": "the share of its energy that the projectile takes away, in %", "methods_and_checks": ["Each value is from one trajectory of a neutral atom into a slab at rest, by Born–Oppenheimer dynamics in VASP in the functional that is named. It hasn't been checked against measurements. The periodic cells are small, which can change what leaves and the damage. Such cells were tested against much larger ones with Ar, on a learned potential. Where either cell lost an atom off its top, both lost as many in about 70%. The counts of broken bonds differed by 28% of their mean. Bonds are judged by distance."], "members": [{"member": "5 eV", "note": "In r²SCAN: The H goes right through the slab, and keeps 4.05 eV (81.0% of its energy). Nothing else leaves within 84 fs. No bond is left broken or new. Its own record lists a doubt."}, {"member": "25 eV", "note": "In r²SCAN: The H goes right through the slab, and keeps 24.90 eV (99.6% of its energy). Nothing else leaves within 70 fs. No bond is left broken or new. Its own record lists a doubt.", "r²SCAN": 99.6}]}, {"quantity": "the greatest kinetic energy of any of the slab's atoms, in eV", "methods_and_checks": ["Each value is from one trajectory of a neutral atom into a slab at rest, by Born–Oppenheimer dynamics in VASP in the functional that is named. It hasn't been checked against measurements."], "members": [{"member": "5 eV", "note": "Its own record lists a doubt.", "r²SCAN": 0.2}, {"member": "25 eV", "note": "Its own record lists a doubt.", "r²SCAN": 0.03}]}, {"quantity": "the potential energy at the step with the greatest force on the projectile, in eV", "methods_and_checks": ["Single points in VASP on structures from one r²SCAN trajectory for each member, counted from the slab at rest and the projectile far away. All the methods share those structures, and what an impact leaves is partly chance, so their agreement doesn't make a jump between members a trend. No such energy has been checked against a measurement."], "members": [{"member": "5 eV", "note": "Its own record lists a doubt.", "r²SCAN": 3.4, "r²SCAN+rVV10": 3.38, "PBEsol": 3.01, "RPBE": 3.52}, {"member": "25 eV", "note": "Its own record lists a doubt.", "r²SCAN": 3.0, "r²SCAN+rVV10": 2.98, "PBEsol": 2.55, "RPBE": 3.08}], "agreement": {"margin": 0.2, "all methods": {"on_each_member's_sign": {"agree": 2, "disagree": 0}, "on_each_pair's_order": {"agree": 1, "disagree": 0}}, "r²SCAN+rVV10 against r²SCAN": {"on_each_member's_sign": {"agree": 2, "disagree": 0}, "on_each_pair's_order": {"agree": 1, "disagree": 0}, "mean_difference": -0.02, "mean_absolute_difference_as_percent_of_the_mean_size": 0.6, "mean_absolute_difference_in_changes_between_members_as_percent_of_their_mean_size": 0.0}, "PBEsol against r²SCAN": {"on_each_member's_sign": {"agree": 2, "disagree": 0}, "on_each_pair's_order": {"agree": 1, "disagree": 0}, "mean_difference": -0.42, "mean_absolute_difference_as_percent_of_the_mean_size": 13.1, "mean_absolute_difference_in_changes_between_members_as_percent_of_their_mean_size": 15.0}, "RPBE against r²SCAN": {"on_each_member's_sign": {"agree": 2, "disagree": 0}, "on_each_pair's_order": {"agree": 1, "disagree": 0}, "mean_difference": 0.1, "mean_absolute_difference_as_percent_of_the_mean_size": 3.1, "mean_absolute_difference_in_changes_between_members_as_percent_of_their_mean_size": 10.0}}}]}